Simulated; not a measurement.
{"formula": "C24H44Cu2O10", "space_group": "P-1", "property": "band gap and magnetic moments under pressure", "method": {"name": "r²SCAN+rVV10, from cells of slightly less and more volume with the shape and atoms relaxed, at 0 K", "program": "dft", "known_error": "In our tests of r²SCAN on nine mostly stiff crystals without moments, the gap's dE/d ln V was on average 1.0 eV from the measured one and its dE/dP 7 meV per GPa, though a soft crystal's error per GPa can be many times that, and those tests say nothing of a magnet's slopes."}, "notes": ["The remaining notes are on the crystal's structure and ground state.", "r²SCAN binds monovalent Cu in oxides too weakly against divalent Cu and the metal, by about 0.1 eV for each Cu atom in our test against measurement. So it makes Cu₂O unstable against CuO and Cu, though the real one is stable.", "Without a U, the gap in r²SCAN+rVV10 of a compound with moments on an open d shell can be several times too narrow.", "r²SCAN+rVV10 can choose the wrong magnetic order, or give one to a crystal that really has none."], "caution": "The crystal's structure or ground state is in some doubt; see the notes after the results.", "structure": {"cell": {"a": 8.854, "b": 9.036, "c": 10.226, "alpha": 87.71, "beta": 68.45, "gamma": 72.55}, "sites": [["Cu", "2i", 0.1215, 0.034, 0.0086], ["H", "2i", 0.0036, 0.4467, 0.5888], ["H", "2i", -0.0293, 0.4938, 0.1299], ["H", "2i", 0.0021, 0.2512, 0.6017], ["H", "2i", 0.0898, 0.9085, 0.5345], ["H", "2i", 0.146, 0.3127, 0.6536], ["H", "2i", 0.1195, 0.3678, 0.1932], ["H", "2i", 0.146, 0.6397, 0.6183], ["H", "2i", 0.1901, 0.4356, 0.0244], ["H", "2i", 0.3119, 0.6608, 0.2525], ["H", "2i", 0.235, 1.0153, 0.5124], ["H", "2i", 0.3139, 0.4642, 0.2643], ["H", "2i", 0.2943, 0.8486, 0.3976], ["H", "2i", 0.2752, 0.0607, 0.2283], ["H", "2i", 0.3237, 0.5571, 0.6669], ["H", "2i", 0.3546, 0.578, 0.4869], ["H", "2i", 0.3939, 0.5357, 0.0975], ["H", "2i", 0.4264, 0.126, 0.8113], ["H", "2i", 0.4427, 0.1481, 0.1572], ["H", "2i", 0.4444, 0.2638, 0.5436], ["H", "2i", 0.4609, 0.2915, 0.3672], ["H", "2i", 0.4968, 0.8985, 0.5766], ["H", "2i", 0.4674, 0.8124, 0.0913], ["C", "2i", 0.0176, 0.3471, 0.6521], ["C", "2i", 0.0821, 0.7505, 0.1156], ["C", "2i", 0.1174, 0.6072, 0.1979], ["C", "2i", 0.0977, 0.4687, 0.1324], ["C", "2i", 0.1878, 0.8681, 0.7555], ["C", "2i", 0.2239, 0.8987, 0.5065], ["C", "2i", 0.2952, 0.5653, 0.2031], ["C", "2i", 0.2787, 0.6323, 0.5938], ["C", "2i", 0.2965, 0.7943, 0.6049], ["C", "2i", 0.3895, 0.0599, 0.1377], ["C", "2i", 0.4776, 0.0985, 0.8946], ["C", "2i", 0.4831, 0.7841, 0.5657], ["O", "2i", 0.0345, 0.8679, 0.8034], ["O", "2i", 0.0452, 0.2235, 0.92], ["O", "2i", 0.1774, 0.8361, 0.094], ["O", "2i", 0.2568, 0.926, 0.8198], ["O", "2i", 0.3359, 0.0997, 0.0213]], "relaxed_in": "r²SCAN+rVV10", "starting_structure": "a measured one from the Crystallography Open Database"}, "values": {"gap_slope_with_pressure_meV_per_GPa": null, "gap_slope_with_log_volume_eV": null, "least_direct_gap_slope_with_log_volume_eV": null, "log_moment_slope_with_log_volume": null, "hydrostatic_bulk_modulus_GPa": null}, "ground_state": {"method": "r²SCAN+rVV10", "program": "dft", "energy_above_hull_meV_per_atom": 121, "band_gap_eV": 1.81, "magnetic_order": "antiferromagnetic"}, "notes_on_the_results": {"notes": ["Under pressure the structure rearranges, with atoms moving by up to 0.18 Å, so the numbers that follow may be far off, and don't count as results. With 2% less and more volume (steps of 0.02 in ln V), and the shape and atoms relaxed, in the same magnetic order, the pressure changes by +0.15 and −0.15 GPa, which is a bulk modulus of 7.6 GPa. Each 1% of volume changes a by 0.08%, b by 0.33% and c by 0.51%, and the angles too. The r²SCAN+rVV10 gap changes by −2 meV when squeezed and by +3 meV when stretched, so dE/d ln V is 0.13 eV and dE/dP is −17.4 meV per GPa. The gap stays direct, so the least direct gap has nearly the same slope. The moments are too weak for a slope, at 0.027 μB per atom. From the squeezed cell to the stretched one, the integral of the spin density's size is 0.027, 0.027 and 0.027 μB per atom.", "The remaining notes are on the crystal's structure and ground state.", "The crystal's relaxation moved far from the starting structure.", "Its volume ends 10% smaller and its cell's b ends 6% shorter than in the measured structure from which it began. The calculation leaves out thermal and zero-point expansion."]}, "run_times": {"this_property": ["r²SCAN+rVV10 relaxation in a fixed cell, 11 runs (80 atoms, 72 k-points, spin-polarised): from 2.8 min (1 step) to 9.8 min (9 steps) on 16 vCPUs (AMD EPYC), summing to 79 min.", "r²SCAN+rVV10 single point with band energies, 3 runs (80 atoms, 72 k-points, bands at 65 k-points, spin-polarised): 3.3 to 3.7 min each on 16 vCPUs (AMD EPYC), summing to 11 min.", "Together these used 24 vCPU-hours."]}}